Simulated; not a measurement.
{"formula": "La3BO3N2", "space_group": "Pnma", "property": "Seebeck coefficient against doping and temperature", "of": {"carriers": "holes"}, "method": {"name": "Boltzmann equation at a constant relaxation time, on HSE06's bands with spin–orbit coupling, as our own script fitted them to its levels and r²SCAN's", "program": "The DFT code and BoltzTraP2 26.3.1", "known_error": "In our only tests with gaps over 1 eV in r²SCAN, on three oxides and TiCoSb, whose gaps reach 2.2 eV, it fell short of all 14 measured coefficients, typically by a third. Our checks add no k-points between the lines that a note describes, so a value can occasionally be off by several times what they show, above all where many bands cross near an edge, as in a supercell."}, "notes": ["Each mass is that of one parabolic band with as many holes and the same conductivity or Seebeck coefficient.", "The values without an axis are for grains of all orientations side by side.", "While one sign of carrier conducts, the coefficient depends on how the relaxation time changes with energy, and not on its length. The second set of values has scattering in proportion to the density of states, which in doped crystals missed measurements by more, nearly always falling short, and sometimes had the wrong sign.", "The highest power factor is sought among the dopings of 10¹⁷ to 10²¹ per cm³ that give the coefficient the carriers' own sign, and leave the Fermi level within 0.5 eV of the gap.", "Doping only moves the Fermi level in the static crystal's bands, which is crude at 10²¹ per cm³. Phonon drag and polarons are left out, and whether the crystal can be so doped or so heated isn't calculated.", "The remaining notes are on the crystal's structure and ground state.", "The gap in r²SCAN is typically 20 to 30% too narrow, by our tests."], "structure": {"cell": {"a": 12.721, "b": 3.706, "c": 11.029}, "sites": [["La", "4c", 0.1146, 0.25, 0.1101], ["La", "4c", 0.1275, 0.25, 0.7253], ["La", "4c", 0.3844, 0.25, 0.9172], ["B", "4c", 0.2902, 0.25, 0.4181], ["O", "4c", 0.4032, 0.25, 0.4211], ["O", "4c", 0.4464, 0.25, 0.7102], ["O", "4c", 0.4668, 0.25, 0.1102], ["N", "4c", 0.2329, 0.25, 0.5319], ["N", "4c", 0.2384, 0.25, 0.3002]], "relaxed_in": "r²SCAN", "starting_structure": "a calculated one from the Materials Project"}, "values": {"net_doping_per_cm3": [1e+18, 1e+19, 1e+20, 1e+21], "seebeck_coefficient_microvolt_per_K": {"300 K": [549, 352, 170, 56], "600 K": [651, 453, 261, 99], "900 K": [708, 510, 314, 135]}, "seebeck_coefficient_with_scattering_by_density_of_states_microvolt_per_K": {"300 K": [489, 292, 112, 5], "600 K": [580, 382, 189, 37], "900 K": [638, 440, 244, 71]}, "seebeck_coefficient_by_axis_microvolt_per_K": {"a": {"300 K": [535, 338, 152, 0], "600 K": [612, 414, 218, 39], "900 K": [661, 463, 266, 85]}, "b": {"300 K": [551, 354, 172, 61], "600 K": [656, 458, 266, 109], "900 K": [715, 517, 321, 142]}, "c": {"300 K": [553, 357, 176, 65], "600 K": [660, 462, 270, 104], "900 K": [716, 518, 322, 140]}}, "conductivity_over_relaxation_time_1e18_per_ohm_m_s": {"300 K": [0.017, 0.17, 1.6, 10], "600 K": [0.013, 0.13, 1.2, 9.0], "900 K": [0.0099, 0.098, 0.96, 7.5]}, "conductivity_over_relaxation_time_by_axis_1e18_per_ohm_m_s": {"a": {"300 K": [0.011, 0.1, 0.94, 3.5], "600 K": [0.0065, 0.065, 0.59, 2.8], "900 K": [0.004, 0.04, 0.37, 2.2]}, "b": {"300 K": [0.015, 0.15, 1.4, 9.5], "600 K": [0.012, 0.12, 1.1, 8.6], "900 K": [0.0093, 0.093, 0.91, 7.4]}, "c": {"300 K": [0.025, 0.25, 2.4, 18], "600 K": [0.021, 0.2, 2.0, 16], "900 K": [0.016, 0.16, 1.6, 13]}}, "fermi_level_below_the_valence_band_top_eV": {"300 K": [-0.1, -0.04, 0.03, 0.17], "600 K": [-0.27, -0.15, -0.02, 0.15], "900 K": [-0.46, -0.29, -0.1, 0.11]}, "conductivity_mass_in_electron_masses": {"300 K": [1.6, 1.7, 1.8, 2.7], "600 K": [2.2, 2.2, 2.3, 3.1], "900 K": [2.9, 2.9, 2.9, 3.8]}, "seebeck_mass_in_electron_masses": {"300 K": [1.5, 1.5, 1.6, 1.9], "600 K": [1.7, 1.7, 1.7, 1.8], "900 K": [1.8, 1.8, 1.8, 1.8]}, "highest_power_factor_over_relaxation_time_1e10_W_per_m_K2_s": {"300 K": 4.8, "600 K": 11, "900 K": 15}, "doping_at_that_power_factor_per_cm3": {"300 K": 2e+20, "600 K": 4e+20, "900 K": 6e+20}, "seebeck_coefficient_at_that_power_factor_microvolt_per_K": {"300 K": 138, "600 K": 160, "900 K": 174}, "gap_of_these_bands_eV": 2.15}, "ground_state": {"method": "r²SCAN", "program": "dft", "energy_above_hull_meV_per_atom": 7, "magnetic_order": "none"}, "notes_on_the_results": {"notes": ["The bands are r²SCAN's, corrected by a fit to HSE06's own levels at 36 k-points. Near the edges the fit misses a point that is left out of it by about 2 meV, on average.", "The bands have a gap of 2.15 eV, against a gap of 1.50 eV in r²SCAN with spin–orbit coupling. HSE06 places f bands only roughly, so these results would be unreliable if the narrow f bands of La lay near a band edge, which this calculation doesn't tell.", "The sums count the calculated bands' states within 1.2 eV of the band edges, with BoltzTraP2's limit on the Fermi function's argument (fd._FD_XMAX) set to 60. For the second set, our script finds the mean squared velocity at each energy in bins of 0.005 meV, on up to eight randomly shifted k-meshes.", "BoltzTraP2 interpolated the bands from 387 k-points that symmetry leaves distinct, and misses further points near the edges by about 2 meV. The crystal's lattice planes lie up to 12.7 Å apart, so each k-point near a band edge was put on a line of 16 across the zone, at right angles to those planes. As a check, the sums were repeated with lines of half as many, and with a Fourier series that is smoother from one line to the next, each time with other random shifts. That changes the given tables of Seebeck coefficients and conductivities by 4% or less, with a coefficient's size taken as at least 86 μV/K and at most 500."]}, "run_times": {"this_property": ["r²SCAN+SOC single point with band energies, 5 runs (36 atoms, 20 k-points): from 79 s (bands at 37 k-points) to 2.5 min (bands at 50 k-points) on 16 vCPUs, summing to 8.8 min.", "Gaussian-process model of a hybrid's correction to the bands, 3 runs: 1 to 2 s each on 4 vCPUs (AMD EPYC), summing to 4 s.", "HSE06+SOC single point with band energies, 5 runs (36 atoms, 10 k-points, bands at 6 k-points, light settings): 2.5 to 3.6 min each on 32 vCPUs (Intel Xeon), summing to 15 min.", "r²SCAN+SOC single point with band energies, 5 runs (36 atoms, 20 k-points, bands at 59 k-points): 5.0 to 9.2 min each on 16 vCPUs (Intel Xeon), summing to 34 min.", "BoltzTraP2, band interpolation and Boltzmann transport, 3 runs (36 atoms, 14 bands): from 14 s (209 irreducible k-points) to 19 s (387 irreducible k-points) on 4 vCPUs (AMD EPYC), summing to 50 s.", "Together these used 19 vCPU-hours."]}}